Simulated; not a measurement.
{"formula": "LiRh(CO3)2", "space_group": "R-3", "property": "band gap", "method": {"name": "HSE06, without phonons or spin–orbit coupling, but for the values that name the coupling", "program": "dft", "known_error": "In our tests on 13 compounds of Ru, Rh or Os without moments, to which it gave under 2.3 eV, HSE06's gap was always wider than the measured one, by 0.35 eV on average."}, "notes": ["If this gap lies between the filled and the empty d levels of Rh, excitations within that shell can absorb light far below it.", "HSE06's band edges were sought on its k-mesh, at points where the ground state's bands lie at or near their edges, and where its own levels pointed to a narrower gap. So a place that symmetry doesn't fix is usually taken from those bands, and is only rough.", "Coordinates of k are in the reciprocal axes of the conventional cell."], "values": {"band_gap_eV": 3.93, "gap_type": "indirect", "valence_top_at": "near k = (0.47, −0.08, 0.55)", "conduction_bottom_at": "near k = (0.09, 0.31, 0.44)", "least_direct_gap_eV": 4.02, "least_direct_gap_at": "near k = (0.43, −0.06, 0.06)", "band_gap_with_spin_orbit_eV": 3.93}, "structure": {"cell": {"a": 4.615, "c": 14.831}, "sites": [["Li", "3a", 0, 0, 0], ["Rh", "3b", 0, 0, 0.5], ["C", "6c", 0, 0, 0.2447], ["O", "18f", 0.0023, 0.2794, 0.2459]], "relaxed_in": "r²SCAN", "starting_structure": "a calculated one, made by putting other elements into a structure from the Materials Project or the Crystallography Open Database and relaxing it with the learned potential PET-OMat"}, "ground_state": {"method": "r²SCAN", "program": "dft", "energy_above_hull_meV_per_atom": 0, "band_gap_eV": 2.37, "magnetic_order": "none"}, "notes_on_the_results": {"notes": ["Spin–orbit coupling doesn't change the gap in r²SCAN on this structure, and so is taken not to change HSE06's."]}, "run_times": {"this_property": ["HSE06 single point with band energies (10 atoms, 100 k-points, bands at 5 k-points): 6 s on 16 vCPUs (AMD EPYC).", "r²SCAN+SOC single point with band energies (10 atoms, 100 k-points, with a search for the band edges over many further k-points): 7 s on 16 vCPUs (Intel Xeon).", "Together these used 3.5 vCPU-minutes.", "Of these, the runs added for a study of the band edges with spin–orbit coupling (methods run: r²SCAN+SOC) used 1.9 vCPU-minutes.", "A calculation may also rest on runs that weren't added for it."]}}